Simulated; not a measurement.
{"formula": "Rb2Pa(IO3)6", "space_group": "R-3", "property": "electric field gradients and quadrupole couplings", "method": {"name": "r²SCAN", "program": "dft", "known_error": "In our tests on 74 crystals, none a known magnet or with a U, 83 quadrupole couplings lay typically 10% from the measured ones, but small ones can be far off, and in four salts with nearly degenerate d orbitals Fe's Mössbauer splittings were mostly 1.6 to 3 times too large."}, "notes": ["The gradients are for atoms at rest. Vzz is the tensor's principal value of largest size. A coupling is the size of eQVzz/h, for the isotope's tabulated quadrupole moment Q (Stone, IAEA, INDC(NDS)-0833, 2021). A site's number counts its element's sites in the structure's order.", "Spin–orbit coupling is left out, which can move the gradients at and beside Pa and I. In our tests it moved some heavy elements' by next to nothing, and Bi's in Bi₂Se₃ by over half.", "The gradients are those of the magnetic state, whose order, uneven filling of the orbitals or slight distortion can give a site a gradient or an asymmetry that the structure's symmetry forbids. Where it makes a site's atoms differ, the largest is given. An NQR line leaves out the hyperfine field of that order, which would split it.", "The remaining notes are on the crystal's structure and ground state.", "Few compounds of Pa have been made, so a missing competing phase is likelier than usual.", "A partly filled 5f shell has several states in r²SCAN, and a calculation can end in one that is up to 0.1 eV per atom above the lowest, with another gap and another ranking of the magnetic orders.", "r²SCAN puts the filled 5f levels of protactinium too high and the empty ones too low, so the real gap may be much wider than r²SCAN's, as it was by 1.5 to 2 eV in our tests of three dioxides.", "The ground state's two gaps alone don't show whether spin–orbit coupling has inverted the bands.", "With spin–orbit coupling a gap in r²SCAN is usually too narrow, unless the bands are inverted, so it needn't be nearer the real one than the gap without.", "r²SCAN can choose the wrong magnetic order, or give one to a crystal that really has none."], "caution": "The crystal's structure or ground state is in some doubt; see the notes after the results.", "structure": {"cell": {"a": 11.819, "c": 11.818}, "sites": [["Rb", "6c", 0, 0, 0.336], ["Pa", "3a", 0, 0, 0], ["I", "18f", 0.0075, 0.3881, 0.7874], ["O", "18f", 0.0385, 0.1642, 0.1199], ["O", "18f", 0.0414, 0.5827, 0.3493], ["O", "18f", 0.0738, 0.554, 0.12]], "relaxed_in": "r²SCAN", "starting_structure": "a guess, made by putting other elements into another crystal's structure, and relaxing or resizing it with learned potentials"}, "values": {"sites": {"Rb": {"Vzz_1e21_V_per_m2": 3.45, "asymmetry": 0.0, "isotope": "87Rb", "quadrupole_coupling_size_MHz": 11.1, "highest_NQR_line_MHz": 5.57}, "Pa": {"Vzz_1e21_V_per_m2": null}, "I": {"Vzz_1e21_V_per_m2": -57.6, "asymmetry": 0.37, "Vzz_axis": "at 55° to its shortest bond (to O)", "isotope": "127I", "quadrupole_coupling_size_MHz": 959, "highest_NQR_line_MHz": 280}, "O1": {"Vzz_1e21_V_per_m2": 12.6, "asymmetry": 0.09, "isotope": "17O", "quadrupole_coupling_size_MHz": 7.8, "highest_NQR_line_MHz": 2.34}, "O2": {"Vzz_1e21_V_per_m2": 14.5, "asymmetry": 0.15, "isotope": "17O", "quadrupole_coupling_size_MHz": 8.96, "highest_NQR_line_MHz": 2.68}, "O3": {"Vzz_1e21_V_per_m2": 15.5, "asymmetry": 0.15, "isotope": "17O", "quadrupole_coupling_size_MHz": 9.6, "highest_NQR_line_MHz": 2.87}}}, "ground_state": {"method": "r²SCAN", "program": "dft", "energy_above_hull_meV_per_atom": 29, "magnetic_order": "ferromagnetic", "kind_of_order_is_decided_in_this_method": false}, "notes_on_the_results": {"notes": ["In 10²¹ V/m², Vzz comes out as −6.96 (asymmetry 0.00) at Pa. That isn't given as a value, since the f shell may be partly filled, and this calculation can't be relied on for which of its orbitals are filled.", "By Löwdin's projections, I's p orbital along the axis of Vzz holds 1.17 electrons, and the two across it 0.84 each on average. These counts move charge from anions to cations, so they compare only between sites with like neighbours, and to about 0.03 electron. In our tests such counts followed large changes of a gradient, but not always those of about 10%.", "The remaining notes are on the crystal's structure and ground state.", "The ground state's moments on protactinium are the spins alone, without the orbital moments that spin–orbit coupling brings. The real moments on protactinium, and their order, may be quite different, or they may vanish.", "The magnetic order is undecided, since the lowest states are too close to rank with confidence. The spins lie 7.9 Å or more apart and hardly couple, so they would be paramagnetic at all but the lowest temperatures."]}, "run_times": {"this_property": ["r²SCAN single point with electric field gradients (27 atoms, 100 k-points, spin-polarised): 54 s on 16 vCPUs (Intel Xeon).", "r²SCAN single point (27 atoms, 100 k-points, spin-polarised): 53 s on 16 vCPUs (Intel Xeon).", "Together these used 29 vCPU-minutes."]}}